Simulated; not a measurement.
{"formula": "EuCuSF", "space_group": "P4/nmm", "property": "electric field gradients and quadrupole couplings", "method": {"name": "r²SCAN", "program": "dft", "known_error": "In our tests on 74 crystals, none a known magnet or with a U, 83 quadrupole couplings lay typically 10% from the measured ones, but small ones can be far off, and in four salts with nearly degenerate d orbitals Fe's Mössbauer splittings were mostly 1.6 to 3 times too large."}, "notes": ["The gradients are for atoms at rest. Vzz is the tensor's principal value of largest size. A coupling is the size of eQVzz/h, for the isotope's tabulated quadrupole moment Q (Stone, IAEA, INDC(NDS)-0833, 2021).", "Spin–orbit coupling is left out, which can move the gradients at and beside Eu. In our tests it moved some heavy elements' by next to nothing, and Bi's in Bi₂Se₃ by over half.", "We haven't compared a gradient at Eu with measurement, so the known error doesn't cover it.", "The gradients are those of the magnetic state, whose order, uneven filling of the orbitals or slight distortion can give a site a gradient or an asymmetry that the structure's symmetry forbids. Where it makes a site's atoms differ, the largest is given. An NQR line leaves out the hyperfine field of that order, which would split it.", "The remaining notes are on the crystal's structure and ground state.", "r²SCAN can make the volume of a compound of divalent Eu 5% too small.", "r²SCAN puts europium's filled 4f states too high, so the real gap may be much wider than r²SCAN's.", "r²SCAN can choose the wrong magnetic order, or give one to a crystal that really has none."], "caution": "The crystal's structure or ground state is in some doubt; see the notes after the results.", "values": {"sites": {"Eu": {"Vzz_1e21_V_per_m2": -0.161, "asymmetry": 0.0, "isotope": "151Eu", "quadrupole_coupling_size_MHz": 3.5, "highest_NQR_line_MHz": 1.05}, "Cu": {"Vzz_1e21_V_per_m2": 0.191, "asymmetry": 0.0, "Vzz_axis": "along c", "isotope": "63Cu", "quadrupole_coupling_size_MHz": 1.01, "highest_NQR_line_MHz": 0.507}, "S": {"Vzz_1e21_V_per_m2": 0.116, "asymmetry": 0.0, "isotope": "33S", "quadrupole_coupling_size_MHz": 0.194, "highest_NQR_line_MHz": 0.097}, "F": {"Vzz_1e21_V_per_m2": 1.77, "asymmetry": 0.0}}}, "structure": {"origin_choice": 2, "cell": {"a": 3.897, "c": 8.602}, "sites": [["Eu", "2c", 0.25, 0.25, 0.3249], ["Cu", "2a", 0.75, 0.25, 0], ["S", "2c", 0.25, 0.25, 0.8359], ["F", "2b", 0.75, 0.25, 0.5]], "relaxed_in": "r²SCAN", "starting_structure": "a calculated one from the Materials Project"}, "ground_state": {"method": "r²SCAN", "program": "dft", "energy_above_hull_meV_per_atom": 61, "magnetic_order": "ferromagnetic", "kind_of_order_is_decided_in_this_method": false}, "notes_on_the_results": {"notes": ["By Löwdin's projections, Cu's d orbitals hold 9.82 electrons, and dxy + dx²−y² − (dxz + dyz)/2 − dz² is +0.01, with z along the axis of Vzz. These counts move charge from anions to cations, so they compare only between sites with like neighbours, and to about 0.03 electron. A positive imbalance makes Vzz more positive, but uneven p orbitals, which aren't counted, often outweigh it.", "The remaining notes are on the crystal's structure and ground state.", "Going by its formulas, the lowest mixture of competing phases holds more trivalent Eu than the crystal does. r²SCAN binds that ion too weakly, and so puts the crystal too low against that mixture.", "The magnetic order is undecided, since the lowest states are too close to rank with confidence.", "The gap depends on the order: in r²SCAN and on the same k-points, another state, with opposed spins and no net moment, has a gap that is 0.15 eV wider."]}, "run_times": {"this_property": ["r²SCAN single point with electric field gradients (8 atoms, 392 k-points, spin-polarised): 51 s on 4 vCPUs (AMD EPYC).", "r²SCAN single point (8 atoms, 392 k-points, spin-polarised): 60 s on 4 vCPUs (AMD EPYC).", "Together these used 7.4 vCPU-minutes."]}}